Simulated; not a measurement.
{"formula": "Zn2Sn2Sb3As", "space_group": "C2", "property": "surface energy and band edges", "of": {"face": "(1 0 0)", "termination": "half a plane of Sb, with ZnSn at 1.60 Å beneath it as cut"}, "method": {"name": "r²SCAN+rVV10 on a slab, with HSE06 for the band edges that are marked so", "program": "dft", "known_error": "In our tests on ten faces, ionisation energies were on average 0.4 eV off in HSE06 and 0.8 in r²SCAN, and up to 1.1 and 1.7 too low (MgO), and seven faces' affinities 0.3 and 0.4 eV off on average, and up to 0.9 and 1.2; the surface energy is untested."}, "notes": ["The cut leaves half of one plane on each side, and a face that ends in a whole plane can have very different values.", "The cut breaks 5.3 Sn–Sb (2.80 to 2.81 Å) and 5.3 Zn–Sb (2.62 Å) bonds per nm², for the two new faces together.", "The slab is bare and stoichiometric. A learned potential (PET-OMat) chose its cut and starting positions, from which r²SCAN+rVV10 relaxed it, with its middle held. A reconstruction may have been missed.", "The remaining notes are on the crystal's structure and ground state.", "With spin–orbit coupling a gap in r²SCAN+rVV10 is usually too narrow, so it needn't be nearer the real one than the gap without."], "caution": "Some of these results are doubtful; see the notes after them.", "structure": {"cell": {"a": 13.814, "b": 6.173, "c": 6.169, "beta": 116.41}, "sites": [["Zn", "4c", 0.1188, 0, 0.8542], ["Sn", "4c", 0.1221, 0.5256, 0.3826], ["Sb", "2a", 0, 0.2395, 0], ["Sb", "4c", 0.2496, 0.2633, 0.7794], ["As", "2b", 0, 0.7847, 0.5]], "relaxed_in": "r²SCAN+rVV10", "starting_structure": "a calculated one from the Open Quantum Materials Database", "slab": {"atoms": 64, "thickness_A": 24.7, "surface_cell": {"a": 6.17, "b": 12.34, "gamma": 90.0}}}, "values": {"surface_energy_J_per_m2": 0.69, "ionisation_energy_eV": 4.67, "electron_affinity_eV": 4.53, "ionisation_energy_hse06_eV": 4.81, "electron_affinity_hse06_eV": 4.34, "gap_at_face_eV": 0.14, "tensile_surface_stress_averaged_over_directions_N_per_m": 0.9, "outer_atoms_move_out_from_slab_middle_A": {"Sb": 0.09}}, "ground_state": {"method": "r²SCAN+rVV10", "program": "dft", "energy_above_hull_meV_per_atom": 11, "magnetic_order": "none"}, "notes_on_the_results": {"notes": ["Relaxing forms new Sb–Sb bonds of 2.90 Å.", "It moves Sn atoms by up to 1.3 Å, so the values are of a face that has rearranged, and may no longer end as it was cut.", "The values leave out spin–orbit coupling, which takes the crystal's gap from 0.14 to 0.00 eV, and can move both band edges. If it inverts the bands, the real face may have states that cross the gap.", "The remaining notes are on the crystal's structure and ground state.", "In r²SCAN+rVV10, a gap as narrow as this crystal's is often half the real one, or less."]}, "run_times": {"this_property": ["The learned potential PET-OMat, first guess at the structure, which DFT may not use (8 atoms): 8 s on 4 vCPUs (AMD EPYC).", "The learned potential PET-OMat, screening and relaxations of candidate slabs, 4 runs (at most 128 atoms): from 42 s (1 face) to 3.1 min (15 faces) on 16 vCPUs, summing to 6.2 min.", "r²SCAN+rVV10 single point, 34 runs: from 15 s (16 atoms, 90 k-points) to 4.7 min (64 atoms, 36 k-points, cell with vacuum) on 16 vCPUs (AMD EPYC), summing to 46 min.", "r²SCAN+rVV10 single point, 4 runs (8 atoms): from 25 s (140 k-points) to 32 s (160 k-points) on 4 vCPUs (AMD EPYC), summing to 1.8 min.", "r²SCAN+rVV10 relaxation in a fixed cell, 13 runs (cell with vacuum): from 36 s (24 atoms, 12 k-points, 6 steps) to 5.5 min (64 atoms, 18 k-points, 8 steps) on 16 vCPUs (AMD EPYC), summing to 24 min.", "HSE06 single point with band energies, 2 runs (8 atoms, 75 k-points): 42 s (bands at 5 k-points) and 48 s (bands at 3 k-points) on 16 vCPUs (AMD EPYC).", "r²SCAN+rVV10 single point with band energies (8 atoms, 75 k-points, bands at 1 k-point): 12 s on 4 vCPUs (AMD EPYC).", "r²SCAN+rVV10 single point with band energies, 2 runs (64 atoms, 15 k-points, bands at 14 k-points, cell with vacuum): 2.5 to 3.0 min each on 16 vCPUs (AMD EPYC).", "HSE06 single point, 5 runs (cell with vacuum): from 1.7 min (24 atoms, 12 k-points) to 10 min (48 atoms, 8 k-points) on 16 vCPUs (AMD EPYC), summing to 23 min.", "Together these used 28 vCPU-hours.", "These runs were for 8 cuts of its faces together."]}}